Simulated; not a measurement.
{"formula": "C12H8Cl2N4Ni", "space_group": "Fdd2", "property": "relaxed structure and formation energy", "method": {"name": "r²SCAN+rVV10", "program": "dft", "known_error": "On molecular and organic crystals with hydrogen in our tests, none with a Hubbard U, it put 14 formation energies 0.1 eV per atom below their measured enthalpies, and made volumes 5% too small, on average. Its competing phases and elements may have used any of our builds. Put on one zero, their energies agreed within 0.13 meV per atom in nine of ten, but about one magnetic run in fifty ended in another state."}, "notes": ["The hull is built from a list of measured and predicted phases of these elements, in the same method. Most of those were relaxed by a learned potential and then loosely by DFT, which in a few left the potential's cell as it was.", "In our tests the cohesive energies of 22 transition metals missed by 0.4 eV per atom on average, and a compound carries its elements' errors in proportion.", "The formation energy leaves out zero-point energy, which matters with so much hydrogen.", "An organic compound can lie far above the hull and still keep, since its bonds change only over high barriers.", "The groups are judged by their atoms' distances, and leave out bonds to metals.", "A label such as C1 counts that element's sites, in the structure's order.", "The formation energy is relative to ferromagnetic fcc Ni, graphite, N₂ molecules, H₂ molecules and Cl₂ molecules.", "Our list of phases has no other structure of this formula, so none was compared.", "Without a U, the gap in r²SCAN+rVV10 of a compound with moments on an open d shell can be several times too narrow.", "r²SCAN+rVV10 can choose the wrong magnetic order, or give one to a crystal that really has none."], "caution": "Some of these results are doubtful; see the notes after them.", "structure": {"cell": {"a": 25.865, "b": 26.731, "c": 3.54}, "sites": [["Ni", "8a", 0, 0, 0], ["C", "16b", 0.002, 0.1101, 0.0322], ["C", "16b", 0.0152, 0.3414, 0.6066], ["C", "16b", 0.0223, 0.1972, 0.1362], ["C", "16b", 0.0681, 0.3328, 0.6612], ["C", "16b", 0.0809, 0.4207, 0.5605], ["C", "16b", 0.1009, 0.3735, 0.6336], ["N", "16b", 0.0301, 0.4287, 0.515], ["N", "16b", 0.0543, 0.2272, 0.1647], ["H", "16b", 0.0426, 0.102, 0.9889], ["H", "16b", 0.0824, 0.2957, 0.7232], ["H", "16b", 0.1056, 0.4533, 0.5399], ["H", "16b", 0.1079, 0.1186, 0.4235], ["Cl", "16b", 0.0594, 0.0234, 0.5084]], "relaxed_in": "r²SCAN+rVV10", "before_relaxation": {"source": "a measured one from the Crystallography Open Database", "space_group": "Cc", "cell": {"a": 3.584, "b": 27.289, "c": 13.181, "beta": 97.71}, "sites": [["Ni", "4a", 0, 0.1235, 0], ["C", "4a", 0.0066, 0.2526, 0.8025], ["C", "4a", 0.0253, 0.2334, 0.002], ["C", "4a", 0.0329, 0.0319, 0.5295], ["C", "4a", 0.039, 0.2921, 0.8694], ["C", "4a", 0.0436, 0.2823, 0.9716], ["C", "4a", 0.0788, 0.3218, 0.0432], ["C", "4a", 0.1347, 0.0406, 0.6329], ["C", "4a", 0.1389, 0.046, 0.16], ["C", "4a", 0.1889, 0.0004, 0.6992], ["C", "4a", 0.4741, 0.4298, 0.9556], ["C", "4a", 0.4856, 0.2944, 0.3368], ["C", "4a", 0.4912, 0.4843, 0.496], ["N", "4a", 0.044, 0.0536, 0.0594], ["N", "4a", 0.1256, 0.352, 0.1026], ["N", "4a", 0.4303, 0.4, 0.8942], ["N", "4a", 0.4972, 0.3037, 0.4369], ["H", "4a", 0.0053, 0.257, 0.7297], ["H", "4a", 0.0366, 0.2253, 0.0736], ["H", "4a", 0.0477, 0.3265, 0.8478], ["H", "4a", 0.1575, 0.075, 0.6554], ["H", "4a", 0.1661, 0.0734, 0.2068], ["H", "4a", 0.2652, 0.0033, 0.7729], ["H", "4a", 0.4262, 0.4777, 0.4238], ["H", "4a", 0.4507, 0.321, 0.2872], ["Cl", "4a", 0.0674, 0.354, 0.6218], ["Cl", "4a", 0.4447, 0.0989, 0.8848]]}}, "values": {"formation_energy_eV_per_atom": -0.045, "energy_above_hull_meV_per_atom": 274, "cohesive_energy_eV_per_atom": 5.15, "band_gap_eV": 2.17, "gap_is_direct": false, "least_direct_gap_eV": 2.44, "density_g_per_cm3": 1.83, "volume_Å3_per_atom": 11.33, "magnetic_order": "ferromagnetic", "kind_of_order_is_decided_in_this_method": false, "net_moment_μB_per_formula_unit": 2.0, "covalent_groups_of_non_metals_per_formula_unit": {"C6H4N2": 2}, "dimensions_of_bonding": 1, "is_polar": true, "nearest_neighbours_Å": {"C–H": 1.08, "C–N": 1.16, "C–C": 1.38, "Ni–N": 2.06, "Ni–Cl": 2.4}, "neighbours": {"Ni": "2 N at 2.06 Å (177° apart) and 4 Cl (2 at 2.40 and 2 at 2.45 Å) [NiN₂Cl₄ octahedron, angles 85 to 94°]", "C1 and C5": "1 H at 1.08 Å, 1 N at 1.33 to 1.34 Å and 1 C at 1.39 to 1.40 Å (N–C–C 122°)", "C2": "3 C (2 at 1.40 and 1 at 1.42 Å)", "C3": "1 N at 1.16 Å and 1 C at 1.42 Å (N–C–C 177°)", "C4 and C6": "1 H at 1.08 Å and 2 C at 1.38 to 1.40 Å (C–C–C 117 to 120°)", "N1": "2 C at 1.33 and 1.34 Å (119° apart) and 1 Ni at 2.06 Å", "N2": "1 C at 1.16 Å", "H1, H2, H3 and H4": "1 C at 1.08 Å", "Cl": "2 Ni at 2.40 and 2.45 Å (94° apart)"}, "shortest_distances_of_other_pairs_Å": {"Ni–Ni": 3.54}, "lowest_mixture_of_other_formulas": [{"formula": "Ni(NH3)2Cl2", "space_group": "C2", "share_of_atoms": 0.407, "formation_energy_eV_per_atom": -0.678, "structure_is_from": "the Materials Project"}, {"formula": "C", "share_of_atoms": 0.407}, {"formula": "C3H6N6", "space_group": "P2_1/c", "share_of_atoms": 0.185, "formation_energy_eV_per_atom": -0.23}], "energy_above_that_mixture_meV_per_atom": 274}, "measured": ["The calculation began from the structure of COD 7232985 (Heine et al., CrystEngComm, 2019, doi:10.1039/C9CE00412B)."], "notes_on_the_results": {"notes": ["DFT reaches this structure both by itself and after a learned potential has taken the relaxation's first steps. No distortion of lower symmetry was looked for, except any that an order of spins or orbitals brings, so the crystal may be unstable against one.", "The crystal's relaxation began in space group Cc with 54 atoms in the primitive cell, and ended within 0.03 Å of the higher symmetry of space group Fdd2.", "Through its 2 N and 4 Cl, Ni shares edges with 2 Ni. That count leaves out C.", "The strongest bonds, judged by their lengths, form chains, and the shortest contact between those is H–H at 2.33 Å. Between atoms other than H it is C–N at 3.29 Å.", "The magnetic order is undecided, since the lowest states are too close to rank with confidence.", "The band gap is indirect, from a point near k = (0.04, 0.22, 0.09) to a point near k = (0.07, 0, 0.5). Both edges of the gap belong to the majority spin. The least direct gap within one spin lies at a point near k = (0.1, 0.11, 0.48). Here k is in the reciprocal axes of the conventional cell."]}, "run_times": {"relaxation_and_ground_state": ["The learned potential PET-OMat, first guess at the structure, which DFT may not use (54 atoms): 31 s on 4 vCPUs (AMD EPYC).", "r²SCAN+rVV10 single point, 10 runs: from 9 s (54 atoms, 15 k-points, spin-polarised, light settings) to 45 s (54 atoms, 45 k-points, spin-polarised) on 16 vCPUs (AMD EPYC), summing to 3.7 min.", "r²SCAN+rVV10 relaxation, 6 runs (54 atoms, spin-polarised): from 39 s (45 k-points, 2 steps) to 2.9 min (45 k-points, 10 steps) on 16 vCPUs (AMD EPYC), summing to 10 min.", "r²SCAN+rVV10 single point with band energies, 3 runs (54 atoms, 120 k-points, spin-polarised): from 93 s (bands at 35 k-points) to 2.3 min (bands at 84 k-points) on 16 vCPUs (AMD EPYC), summing to 5.5 min.", "Together these used 5.3 vCPU-hours."]}}